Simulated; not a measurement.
{"formula": "C6H18N2O6P2", "space_group": "P2_1/c", "property": "electric field gradients and quadrupole couplings", "method": {"name": "r²SCAN+rVV10", "program": "dft", "known_error": "In our tests on 74 crystals, 83 quadrupole couplings of various elements lay typically 10% from the measured ones, and within 25% four times in five, though small ones can be far off."}, "notes": ["The gradients are for atoms at rest. Vzz is the tensor's principal value of largest size. A coupling is the size of eQVzz/h, for the isotope's tabulated quadrupole moment Q (Stone, IAEA, INDC(NDS)-0833, 2021). A site's number counts its element's sites in the structure's order.", "Our tests had no ²H, and no ¹⁴N in a molecule. Where water or a CH₃, NH₃ or NH₄ group turns, a measured coupling is an average, and can be far smaller.", "The remaining notes are on the crystal's structure and ground state.", "In a crystal of molecules, the gap in r²SCAN+rVV10 was typically 35 to 45% narrower than by G₀W₀ in our tests."], "caution": "Some of these results are doubtful; see the notes after them.", "structure": {"cell": {"a": 6.909, "b": 10.386, "c": 8.485, "beta": 115.41}, "sites": [["C", "4e", 0.0694, 0.051, 0.0624], ["C", "4e", 0.1556, 0.5581, 0.2697], ["C", "4e", 0.2258, 0.1224, 0.3659], ["H", "4e", 0.0156, 0.148, 0.0134], ["H", "4e", 0.1085, 0.558, 0.7801], ["H", "4e", 0.1317, 0.5761, 0.1357], ["H", "4e", 0.1906, 0.2222, 0.3252], ["H", "4e", 0.2367, 0.04, 0.0877], ["H", "4e", 0.2215, 0.1081, 0.4914], ["H", "4e", 0.2502, 0.0299, 0.8158], ["H", "4e", 0.382, 0.0957, 0.374], ["H", "4e", 0.4532, 0.7293, 0.7331], ["P", "4e", 0.3123, 0.6919, 0.4058], ["O", "4e", 0.1684, 0.6922, 0.8735], ["O", "4e", 0.418, 0.6435, 0.5914], ["O", "4e", 0.4902, 0.7101, 0.3402], ["N", "4e", 0.0619, 0.0378, 0.2348]], "relaxed_in": "r²SCAN+rVV10", "starting_structure": "a measured one from the Crystallography Open Database"}, "values": {"sites": {"C1": {"Vzz_1e21_V_per_m2": 3.75, "asymmetry": 0.45}, "C2": {"Vzz_1e21_V_per_m2": 3.87, "asymmetry": 0.08}, "C3": {"Vzz_1e21_V_per_m2": 3.93, "asymmetry": 0.04}, "H1": {"Vzz_1e21_V_per_m2": 2.62, "asymmetry": 0.08, "isotope": "2H", "quadrupole_coupling_size_MHz": 0.181, "highest_NQR_line_MHz": 0.139}, "H2": {"Vzz_1e21_V_per_m2": 1.68, "asymmetry": 0.01, "isotope": "2H", "quadrupole_coupling_size_MHz": 0.116, "highest_NQR_line_MHz": 0.087}, "H3": {"Vzz_1e21_V_per_m2": 2.64, "asymmetry": 0.09, "isotope": "2H", "quadrupole_coupling_size_MHz": 0.183, "highest_NQR_line_MHz": 0.141}, "H4": {"Vzz_1e21_V_per_m2": 2.76, "asymmetry": 0.06, "isotope": "2H", "quadrupole_coupling_size_MHz": 0.191, "highest_NQR_line_MHz": 0.146}, "H5": {"Vzz_1e21_V_per_m2": 2.58, "asymmetry": 0.13, "isotope": "2H", "quadrupole_coupling_size_MHz": 0.178, "highest_NQR_line_MHz": 0.139}, "H6": {"Vzz_1e21_V_per_m2": 2.79, "asymmetry": 0.08, "isotope": "2H", "quadrupole_coupling_size_MHz": 0.193, "highest_NQR_line_MHz": 0.148}, "H7": {"Vzz_1e21_V_per_m2": 2.58, "asymmetry": 0.08, "isotope": "2H", "quadrupole_coupling_size_MHz": 0.178, "highest_NQR_line_MHz": 0.137}, "H8": {"Vzz_1e21_V_per_m2": 2.75, "asymmetry": 0.09, "isotope": "2H", "quadrupole_coupling_size_MHz": 0.19, "highest_NQR_line_MHz": 0.147}, "H9": {"Vzz_1e21_V_per_m2": 1.67, "asymmetry": 0.1, "isotope": "2H", "quadrupole_coupling_size_MHz": 0.116, "highest_NQR_line_MHz": 0.09}, "P": {"Vzz_1e21_V_per_m2": -2.42, "asymmetry": 0.91}, "O1": {"Vzz_1e21_V_per_m2": 8.02, "asymmetry": 0.08, "isotope": "17O", "quadrupole_coupling_size_MHz": 4.97, "highest_NQR_line_MHz": 1.49}, "O2": {"Vzz_1e21_V_per_m2": 7.86, "asymmetry": 0.26, "isotope": "17O", "quadrupole_coupling_size_MHz": 4.87, "highest_NQR_line_MHz": 1.44}, "O3": {"Vzz_1e21_V_per_m2": 10.1, "asymmetry": 0.6, "isotope": "17O", "quadrupole_coupling_size_MHz": 6.24, "highest_NQR_line_MHz": 1.76}, "N": {"Vzz_1e21_V_per_m2": -4.01, "asymmetry": 0.18, "Vzz_axis": "towards a neighbouring H", "isotope": "14N", "quadrupole_coupling_size_MHz": 1.98, "highest_NQR_line_MHz": 1.58}}}, "ground_state": {"method": "r²SCAN+rVV10", "program": "dft", "energy_above_hull_meV_per_atom": 126, "magnetic_order": "none"}, "notes_on_the_results": {"notes": ["By Löwdin's projections, N's p orbital along the axis of Vzz holds 1.40 electrons, and the two across it 1.21 each on average. These counts move charge from anions to cations, so they compare only between sites with like neighbours, and to about 0.03 electron. In our tests an imbalance of under 0.2 electron followed the gradient poorly.", "Where the asymmetry is near 1, Vzz's sign and axis say little.", "The remaining notes are on the crystal's structure and ground state.", "Another structure of this formula, a measured one (COD 2103560) in space group P2_1/c too, made of separate C₂H₆P₂O₆ and C₄H₁₂N₂ groups, lies 37 meV per atom below the crystal."]}, "run_times": {"this_property": ["r²SCAN+rVV10 single point with electric field gradients (68 atoms, 72 k-points): 19 s on 16 vCPUs (AMD EPYC).", "r²SCAN+rVV10 single point (68 atoms, 72 k-points): 28 s on 16 vCPUs (AMD EPYC).", "Together these used 13 vCPU-minutes."]}}